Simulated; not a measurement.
{"formula": "AgZnInSe3", "space_group": "Cm", "property": "large polarons", "method": {"name": "r²SCAN+rVV10, by Fröhlich's model and Feynman's solution of it, from the band masses, the Born charges and the vibrations at Γ, with the response to a field in r²SCAN", "program": "dft", "known_error": "In our tests on six simple semiconductors and halides, the electrons' coupling lay within 20% of the value that follows from measurements in five (listed by Devreese, arXiv:cond-mat/0004497) and was half of it in CuCl (whose measured phonon we took from memory), and holes, edges of d or f bands and compounds of Pb, Bi or Po weren't tested."}, "notes": ["Spin–orbit coupling is left out. Where an edge is made of the levels of In or Se, other than s levels, it can change that carrier's mass severalfold, and the other values change with the mass.", "Masses are in electron masses, at the polar phonons' energy from each band edge, and α is the Fröhlich coupling. The model leaves out short-range forces, which can trap a carrier whatever its α.", "Here k is in the reciprocal vectors of the cell that is given.", "The remaining notes are on the crystal's structure and ground state.", "r²SCAN+rVV10 puts Cu's and Ag's filled d levels too high, so such a compound's gap is typically 0.6 to 1.1 eV too narrow, and can close."], "caution": "Some of these results are doubtful; see the notes after them.", "structure": {"cell": {"a": 13.861, "b": 4.132, "c": 5.985, "beta": 115.6}, "sites": [["Ag", "2a", 0, 0, 0], ["Zn", "2a", 0.3405, 0, 0.3465], ["In", "2a", 0.6696, 0, 0.6629], ["Se", "2a", 0.1792, 0, 0.9424], ["Se", "2a", 0.496, 0, 0.2661], ["Se", "2a", 0.8344, 0, 0.5642]], "relaxed_in": "r²SCAN+rVV10", "starting_structure": "a calculated one, made by putting other elements into a structure from the Materials Project or the Crystallography Open Database and relaxing it with the learned potential PET-OMat"}, "values": {"electron_frohlich_coupling": 0.229, "electron_polaron_binding_meV": 6.0, "electron_polaron_mass_m_e": 0.085, "hole_frohlich_coupling": 0.94, "hole_polaron_binding_meV": 25, "hole_polaron_mass_m_e": 0.95, "mean_longitudinal_polar_phonon_meV": 26}, "ground_state": {"method": "r²SCAN+rVV10", "program": "dft", "energy_above_hull_meV_per_atom": 18, "magnetic_order": "none"}, "notes_on_the_results": {"notes": ["ε∞ is 7.80 and ε₀ is 10.8, and 1/ε∞ − 1/ε₀, as a mean over directions, is 0.0353. The longitudinal polar modes that screen most lie between 19 and 31 meV.", "Electrons, at Γ: the conductivity mass is 0.082, and α uses ⟨√m⟩² = 0.079. Summed over the polar modes, α is 0.23, and with a mean phonon of 26 meV the length √(ħ/2mω) is 43.1 Å. The polaron is bound by 6.0 meV, and its mass is 0.085.", "Holes, at the zone-boundary point k = (1, 0, 0): the conductivity mass is 0.72, and α uses ⟨√m⟩² = 1.4. Summed over the polar modes, α is 0.94, and with a mean phonon of 26 meV the length √(ħ/2mω) is 10.2 Å. The polaron is bound by 25.0 meV, and its mass is 0.95. With the band's anisotropy, the coupling adds to the polaron's mass, to first order, as α = 1.53 would in a round band. By direction and band, the masses run from about 0.32 to 39 or more, so one mass stands for them only roughly. The band is no ellipsoid, and by a rough estimate its warping could change the polaron's mass by a tenth to a fifth. At Γ the valence bands are within 0.03 eV of this edge, which a parabola with that conductivity mass wouldn't be, so the holes' values are rough.", "Each band within 0.12 eV of an edge is calculated out to 0.4 Å⁻¹ from it, and interpolated smoothly between the calculated directions. The conductivity mass is from the carriers' mean squared speed in those bands, by Boltzmann's weights. Their kT is set to two fifths of the phonons' energy, so that a parabolic band's current would be carried at that energy.", "For the coupling and the range of masses, a band is taken as a parabola in each direction, which understates α and the polaron's mass where it flattens further out. Where it doesn't reach the phonons' energy, the parabola is fitted where it comes nearest to that, and is rough. In the coupling, a split-off band counts by its Boltzmann factor at 300 K, or is left out if it's over 0.04 eV away and flat in some direction. A polaron's mass is the conductivity mass times the factor that Feynman's whole solution gives for the ellipsoid that best fits its band.", "With so narrow a calculated gap, ε∞ and a light band's mass can be far off, and the polarons' values with them."]}, "run_times": {"this_property": ["r²SCAN+rVV10 finite-difference Γ-point phonons with their ground state (6 atoms, 243 k-points): 73 s on 16 vCPUs (AMD EPYC).", "r²SCAN DFPT permittivity and Born charges with their ground state (6 atoms, 243 k-points, 243-point k-mesh for the density and further k-points of its own for the field's response): 76 s on 16 vCPUs (AMD EPYC).", "r²SCAN+rVV10 single point with band energies, 3 runs (6 atoms, 144 k-points): from 24 s (bands at 105 k-points) to 36 s (bands at 169 k-points) on 4 vCPUs, summing to 85 s.", "Together these used 45 vCPU-minutes."]}}